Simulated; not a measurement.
{"formula": "Ca2MgAl2Si3O12", "space_group": "P-1", "property": "Bader charges", "method": {"name": "r²SCAN, with Bader's analysis of the density", "program": "our DFT code", "known_error": "In our tests on over 100 crystals, our DFT code's and VASP's mean charges of an element differed by 0.01 e in the median, and by about 0.3 e at most, in perchlorates, where our DFT code's match a calculation with all the electrons."}, "notes": ["A Bader charge is not an oxidation state: in a salt it's usually smaller, and in an alloy it also counts how the atoms share the space.", "Our own script averages the atoms' charges, and gives any maximum of the density on a bond between two like atoms of a non-metal or metalloid to those atoms.", "The remaining notes are on the crystal's structure and ground state.", "The gap in r²SCAN is typically 20 to 30% too narrow, by our tests."], "caution": "The crystal's structure or ground state is in some doubt; see the notes after the results.", "structure": {"cell": {"a": 6.505, "b": 6.546, "c": 10.558, "alpha": 78.29, "beta": 77.72, "gamma": 84.21}, "sites": [["Ca", "2i", 0.1887, 0.3094, 0.3766], ["Ca", "2i", 0.1953, 0.2963, 0.8707], ["Mg", "2i", 0.4049, 0.0947, 0.1257], ["Al", "2i", 0.314, 0.6105, 0.6079], ["Al", "2i", 0.4115, 0.0844, 0.6212], ["Si", "2i", 0.1147, 0.8113, 0.3624], ["Si", "2i", 0.1221, 0.7996, 0.8608], ["Si", "2i", 0.3076, 0.6238, 0.1139], ["O", "2i", 0.1096, 0.1059, 0.0896], ["O", "2i", 0.1233, 0.096, 0.5943], ["O", "2i", 0.1234, 0.6821, 0.2411], ["O", "2i", 0.1269, 0.6518, 0.7529], ["O", "2i", 0.1574, 0.6303, 0.4877], ["O", "2i", 0.1737, 0.6324, 0.9956], ["O", "2i", 0.2997, 0.9739, 0.3239], ["O", "2i", 0.3054, 0.9663, 0.806], ["O", "2i", 0.3885, 0.3903, 0.1647], ["O", "2i", 0.395, 0.3516, 0.6534], ["O", "2i", 0.4769, 0.7989, 0.0698], ["O", "2i", 0.4806, 0.8192, 0.5636]], "relaxed_in": "r²SCAN", "starting_structure": "a calculated one from the Materials Project"}, "values": {"mean_charges_e": {"Ca": 1.63, "Mg": 1.77, "Al": 2.58, "Si": 3.32, "O": -1.68}, "mean_basin_volumes_Å3": {"Ca": 11.4, "Mg": 4.5, "Al": 3.4, "Si": 2.8, "O": 14.4}}, "ground_state": {"method": "r²SCAN", "program": "our DFT code", "energy_above_hull_meV_per_atom": 6, "magnetic_order": "none"}, "notes_on_the_results": {"notes": ["The remaining notes are on the crystal's structure and ground state.", "Learned potentials relaxed some other structures of this formula and put them higher, and DFT didn't calculate them, so one may still be lower."]}, "run_times": {"this_property": ["Our DFT code, r²SCAN single point with Bader charges (40 atoms, 90 k-points): 28 s on 16 vCPUs (AMD EPYC)."]}}